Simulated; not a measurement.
{"formula": "Rb2MgGaSb2", "space_group": "Ibam", "property": "Mössbauer parameters", "of": {"nucleus": "121Sb"}, "method": {"name": "r²SCAN+rVV10", "program": "dft", "known_error": "In our tests its isomer shifts missed 16 measured ones by 0.5 mm/s on average, and its quadrupole couplings missed 83 measured ones of various elements, three of them Sb's, by 10% in the median."}, "notes": ["The parameters are for atoms at rest. Velocities are for the γ ray of 37.13 keV. The coupling is eQVzz, for the ground level's tabulated quadrupole moment Q of −543 mb (Stone, IAEA, INDC(NDS)-0833, 2021).", "The isomer shift is against InSb, from the density at the nucleus by a straight line that is fitted to the measured shifts of 16 sites. In our tests that line put InSb itself at +0.47 mm/s, and not at zero. How well it ranks similar crystals hasn't been tested.", "Spin–orbit coupling is left out, which can move the gradients at and beside Sb. In our tests it moved some heavy elements' by next to nothing, and Bi's in Bi₂Se₃ by over half.", "Where the asymmetry is near 1, the signs and Vzz's axis say little."], "values": {"sites": {"Sb": {"isomer_shift_mm_per_s": 0.62, "quadrupole_coupling_mm_per_s": -6.58, "Vzz_1e21_V_per_m2": 15.0, "asymmetry": 0.92, "Vzz_axis": "at 38° to its shortest bond (to Ga)"}}}, "structure": {"cell": {"a": 6.993, "b": 16.321, "c": 6.998}, "sites": [["Rb", "8j", 0.2412, 0.3282, 0], ["Mg", "4a", 0, 0, 0.25], ["Ga", "4b", 0.5, 0, 0.25], ["Sb", "8j", 0.2479, 0.5931, 0]], "relaxed_in": "r²SCAN+rVV10", "starting_structure": "a calculated one from the Alexandria database"}, "ground_state": {"method": "r²SCAN+rVV10", "program": "dft", "energy_above_hull_meV_per_atom": 58, "magnetic_order": "none"}, "notes_on_the_results": {"notes": ["By Löwdin's projections, Sb's valence shell holds 1.67 s and 4.29 p electrons, of which the p orbital along the axis of Vzz holds 1.27 electrons, and the two across it 1.51 each on average. These counts move charge from anions to cations, so they compare only between sites with like neighbours, and to about 0.03 electron. In our tests such counts followed large changes of a gradient, but not always those of about 10%. In a few test crystals an s electron was worth about −19 mm/s of shift, and a p electron +1."]}, "run_times": {"this_property": ["r²SCAN+rVV10 single point with electric field gradients, 2 runs (12 atoms): 18 s (243 k-points) and 32 s (480 k-points) on 16 vCPUs (Intel Xeon).", "r²SCAN+rVV10 single point (12 atoms, 243 k-points): 31 s on 16 vCPUs (Intel Xeon).", "Together these used 22 vCPU-minutes."]}}